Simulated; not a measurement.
{"formula": "Li2PtIn", "space_group": "F-43m", "property": "phonon-limited electrical resistivity", "method": {"name": "Harmonic phonons and their coupling to the electrons by linear response in PBEsol, with spin–orbit coupling, and then the Boltzmann equation, whose result our own script scales to the converged plasma energy", "program": "dft", "known_error": "In our tests on 16 heavy metals it gave 0.6 to 1.3 times the measured resistivities, and typically 0.85 times."}, "notes": ["The mesh of phonons stands for a supercell 13 Å wide. The electrons' smearing of 0.4 eV, with which the phonons were calculated, can hide a weak charge-density wave. For the sums over the Fermi surface, the phonons and their coupling were interpolated onto a much denser mesh.", "The wire is a square one along an edge of the cubic cell, whose walls scatter every electron diffusely. Wires in other directions may differ: in our two tests on cubic metals, they gave up to 7% more in NiAl, and about twice as much in ReO₃.", "In our tests on 19 superconductors, which were without spin–orbit coupling, λ in PBEsol missed the value inferred from experiment by a factor of 1.4 on average.", "It's in PBEsol since we don't run r²SCAN's linear response with spin–orbit coupling."], "caution": "Some of these results are doubtful; see the notes after them.", "structure": {"cell": {"a": 6.327}, "sites": [["Li", "4a", 0, 0, 0], ["Li", "4c", 0.25, 0.25, 0.25], ["Pt", "4b", 0.5, 0.5, 0.5], ["In", "4d", 0.75, 0.75, 0.75]], "relaxed_in": "r²SCAN", "starting_structure": "a calculated one from the Materials Project"}, "values": {"resistivity_300K_microohm_cm": 9.5, "resistivity_rise_300K_percent_per_K": 0.36, "resistivity_77K_microohm_cm": 1.8, "resistivity_of_8nm_wire_along_best_of_three_axes_300K_microohm_cm": 23, "current_weighted_mean_free_path_300K_nm": 11, "drude_lifetime_300K_fs": 11, "electronic_thermal_conductivity_by_wiedemann_franz_300K_W_per_m_K": 77, "plasma_energy_eV": 6.9, "root_mean_square_fermi_speed_1e6_m_per_s": 0.88, "states_of_both_spins_at_fermi_level_per_eV_per_atom": 0.36, "electron_phonon_coupling_lambda": 0.39, "transport_electron_phonon_coupling": 0.39, "phonon_energy_below_which_half_of_the_transport_coupling_lies_meV": 7.6, "phonon_energy_below_which_half_of_the_resistivity_at_77K_lies_meV": 6.2}, "ground_state": {"method": "r²SCAN", "program": "dft", "energy_above_hull_meV_per_atom": 0, "magnetic_order": "none"}, "notes_on_the_results": {"notes": ["The values aren't for the structure given, but for the one to which it relaxes again in PBEsol without spin–orbit coupling, where its volume is 1.6% smaller.", "In μΩ cm, the resistivity is 1207 times the transport coupling, λ_tr, over the square of the plasma energy in eV, times 0.95 for how fully 300 K excites the phonons, and times 0.99 for the rest: the current favours the states that scatter least, and the bands change within kT of the Fermi level. The rise with temperature and the value at 77 K are by Ziman's formula, which at 77 K lay 10 to 80% above the full Boltzmann equation in our tests.", "The mean free path isn't scaled to the converged plasma energy, and its convergence with the mesh for the Fermi surface wasn't checked. With an eighth of the points on the mesh for the Fermi surface, the resistivity comes out within 1%, and the wire's differs by under 1%. The full mesh's density of states is within 3% of the converged one. The phonons' own mesh wasn't refined. The phonons were calculated directly at none of the wavevectors that would double the primitive cell, so an instability there could be missed."]}, "run_times": {"this_property": ["PBEsol single point (4 atoms, 5×5×5 k-mesh): 4 s on 4 vCPUs (AMD EPYC).", "PBEsol relaxation, 2 runs (4 atoms): 6 s (9×9×9 k-mesh, 5 steps) and 10 s (15×15×15 k-mesh, 4 steps) on 4 vCPUs (AMD EPYC).", "PBEsol+SOC DFPT electron–phonon coupling with its ground state, Boltzmann resistivity and Eliashberg equations (4 atoms, 9×9×9 k-mesh, 3×3×3 q-mesh, 22×22×22 fine k- and q-mesh): 8.5 min on 60 vCPUs (Intel Xeon).", "Together these used 8.6 vCPU-hours."]}}